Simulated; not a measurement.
{"formula": "Co2MnS4", "space_group": "Fd-3m", "property": "electronic permittivity and Born charges", "method": {"name": "HSE06 perturbation theory, with the ions held, on the structure from r²SCAN, in its magnetic order", "program": "dft", "known_error": "In our tests of HSE06 on 15 magnetic insulators, beside four in which it gave no value or didn't finish, the electronic permittivity was typically 6% from the measured one, and no crystal's mean error was much over 10%, except in two compounds of Eu, whose values were 20 and 51% too high."}, "notes": ["The indices and the reflectance, at normal incidence, hold well below the gap and above the vibrations, and the polarisability is by Clausius and Mossotti's relation.", "Tensors have x along a and y in the plane of a and b, and a Born tensor is that of the atom at its site's listed position, with a row for each direction of the field.", "The structure's stability wasn't tested in HSE06.", "The remaining notes are on the crystal's structure and ground state.", "r²SCAN can choose the wrong magnetic order, or give one to a crystal that really has none."], "caution": "Some of these results are doubtful; see the notes after them.", "values": {"electronic_permittivity": 9.83, "refractive_index": 3.14, "principal_refractive_indices": [3.135, 3.135, 3.135], "birefringence": 0.0, "reflectance_below_the_gap": 0.267, "electronic_polarisability_Å3_per_formula_unit": 20.0, "electronic_permittivity_tensor": [[9.83, 0, 0], [0, 9.83, 0], [0, 0, 9.83]], "born_charges_e": [{"site": "Co", "mean": 0.97, "tensor": [[0.97, 0.6, 0.6], [0.6, 0.97, 0.6], [0.6, 0.6, 0.97]]}, {"site": "Mn", "mean": 1.77}, {"site": "S", "mean": -0.93, "tensor": [[-0.93, 0.04, 0.04], [0.04, -0.93, 0.04], [0.04, 0.04, -0.93]]}]}, "structure": {"origin_choice": 2, "cell": {"a": 9.64}, "sites": [["Co", "16c", 0, 0, 0], ["Mn", "8b", 0.375, 0.375, 0.375], ["S", "32e", 0.2347, 0.2347, 0.2347]], "relaxed_in": "r²SCAN", "starting_structure": "a guess, made by putting other elements into another crystal's structure, and relaxing or resizing it with learned potentials"}, "ground_state": {"method": "r²SCAN", "program": "dft", "energy_above_hull_meV_per_atom": 11, "magnetic_order": "antiferromagnetic"}, "notes_on_the_results": {"notes": ["Where the gap without exact exchange is narrow or closed, as it is here, HSE06's electronic permittivity can be far off.", "The remaining notes are on the crystal's structure and ground state.", "Without a U, the gap in r²SCAN of a compound with moments on an open d shell can be several times too narrow."]}, "run_times": {"this_property": ["HSE06 single point (14 atoms, 4×4×4 k-mesh, spin-polarised): 41 s on 16 vCPUs (AMD EPYC).", "HSE06 DFPT permittivity and Born charges with their ground state (14 atoms, 4×4×4 k-mesh, further k-points of its own for the field's response, spin-polarised): 5.0 min on 32 vCPUs (AMD EPYC).", "Together these used 2.9 vCPU-hours."]}}